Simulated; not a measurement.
{"formula": "Th2Cd3Sn3", "space_group": "Pmmm", "property": "optical response and colour of a metal", "method": {"name": "r²SCAN", "program": "dft", "known_error": "In our tests on 21 metals, its reflectance near 633 nm missed the measured one by 4 percentage points in the median, but by 19 to 28 in copper, TiN and AuAl₂, and in an earlier test by 38 in VN."}, "notes": ["The spectrum is that of independent particles, without local fields or spin–orbit coupling. The free electrons' damping isn't calculated, but taken as 0.1 eV. The transitions between bands are smeared by 0.1 eV, and their lifetimes, which would smooth peaks and dips, are left out.", "A reflectance is a flat surface's at normal incidence, and the colour is that of its mirror reflection in daylight. They and ε are means over polarisations. The film is free-standing and has that mean ε, and the sunlight is AM1.5G. The sphere is far smaller than the wavelength, and a value for a range is a mean over photon energy.", "The lowest plasmon is taken as the first energy at which ε₁ rises through zero with an ε₂ under 2, or under 5 if that zero is sharp. The strongest peak of energy loss can lie far higher. Over 8 eV ε₁ often grazes zero, so the plasmon can be many eV wide, and another zero could have counted. Its energy hasn't been tested against measurement."], "values": {"unscreened_plasma_energy_of_free_electrons_eV": 5.01, "least_unscreened_plasma_energy_over_polarisations_eV": 4.79, "polarisation_of_plasmon_and_onset": "none, as they are those of the mean ε", "lowest_plasmon_eV": 12.99, "interband_onset_eV": null, "reflectance_percent": {"450 nm": 57, "550 nm": 63, "633 nm": 65, "650 nm": 65}, "permittivity_at_633_nm": {"ε1": -9.6, "ε2": 18}, "interband_ε2": {"0.5 eV": 100, "0.75 eV": 52, "1 eV": 39, "1.25 eV": 29, "1.5 eV": 22, "2 eV": 17, "3 eV": 9.6, "5 eV": 9.5}, "plasmonic_quality_−ε1/ε2_at_633_nm": 0.54, "colour_CIELAB": {"L*": 83, "a*": -1, "b*": 5, "C*": 5}, "sunlight_absorbed_by_an_opaque_piece_percent": 31, "daylight_through_a_10_nm_film_percent": 26, "width_of_hyperbolic_range_eV": 0.0, "absorption_of_a_small_sphere_in_water_um2_per_um3": {"400 to 700 nm": 20, "700 to 1350 nm": 4.2}, "mean_interband_ε2_from_800_to_2500_nm": 43}, "structure": {"cell": {"a": 4.698, "b": 4.851, "c": 9.131}, "sites": [["Th", "2q", 0, 0, 0.2567], ["Cd", "1e", 0, 0.5, 0], ["Cd", "2t", 0.5, 0.5, 0.2374], ["Sn", "1b", 0.5, 0, 0], ["Sn", "1d", 0.5, 0, 0.5], ["Sn", "1g", 0, 0.5, 0.5]], "relaxed_in": "r²SCAN", "starting_structure": "a calculated one from the Alexandria database"}, "ground_state": {"method": "r²SCAN", "program": "dft", "energy_above_hull_meV_per_atom": 29, "magnetic_order": "none"}, "notes_on_the_results": {"notes": ["The free electrons' plasma energy is 5.01 eV (4.8 along a, 5.3 along b and 5.0 along c). With the transitions between bands, the lowest plasmon lies at 12.99 eV, where the mean ε₁ rises through zero and ε₂, with the free electrons' part, is 0.45.", "Up to 8 eV, the mean ε₂ of the transitions between bands has a local peak of 9.6 at 4.9 eV. It is already over 1 at 0.3 eV, the lowest energy that is looked at, so no onset is given. A clear window, in which it stays under 1 just above the plasmon, is looked for only where the plasmon lies under 5 eV.", "At 633 nm, depending on the polarisation, it reflects 65% along a, 69% along b and 59% along c, a contrast of 10 points.", "Between 0.5 and 5 eV, a small sphere of it in water absorbs with its most prominent peak at 4.24 eV, where its cross-section for each volume is 61 μm² per μm³ and ε is −2.5 + 6.8i for the polarisation that absorbs most. The sphere's plasmon needs ε₁ near −3.5 and a small ε₂.", "From 4.35 eV to 4.98 eV, ε₁ is negative for one polarisation and positive for another. But to count as hyperbolic it has to be larger in size than ε₂ in both, and no such range is 0.05 eV wide. Within that stretch it comes nearest at 4.76 eV, where ε is −0.03 + 11i along a, −2.2 + 7.6i along b and 1.3 + 8.5i along c."]}, "run_times": {"this_property": ["r²SCAN single point with independent-particle optics (8 atoms, 294 k-points, 147-point k-mesh for the optics, 146 bands, k·p interpolation between the k-points): 3.0 min on 4 vCPUs (Intel Xeon)."]}}